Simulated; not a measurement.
{"formula": "RaCo2(PO4)2·H2O", "space_group": "C2", "property": "refractive index and optical absorption", "method": {"name": "r²SCAN+U by independent particles, moved to HSE06's gap, without excitons, local fields, phonons or spin–orbit coupling", "program": "dft", "known_error": "We have no test on magnets, and in our tests on 54 other crystals with direct gaps over 1.2 eV, it missed the refractive index measured below the gap by 3% on average."}, "notes": ["In a magnet one shift for all transitions is crude, and those within an ion's own shell, which colour many such crystals, are missing.", "The onsets share the error of HSE06's gap. In our tests on 44 magnetic insulators of 3d metals, HSE06 missed the measured gap, mostly an edge of absorption, by 0.7 eV on average, and was usually too wide.", "The remaining notes are on the crystal's structure and ground state.", "Nearly all the compounds of Ra from which the hull is built are copies of like elements' compounds, so a missing competing phase is likelier than usual.", "In our tests on oxides, the gap in r²SCAN with a U missed measured ones by 0.5 eV on average, and was about as often too wide as too narrow.", "r²SCAN+U can choose the wrong magnetic order, or give one to a crystal that really has none."], "caution": "Some of these results are doubtful; see the notes after them.", "values": {"refractive_index_at_long_wavelengths": 1.69, "electronic_permittivity": 2.85, "refractive_index_at_589_nm": 1.7, "refractive_index_at_589_nm_by_polarisation": {"at 45° from c": 1.69, "along b": 1.7, "at 43° from a": 1.71}, "birefringence_at_long_wavelengths": 0.018, "birefringence_at_589_nm": 0.019, "abbe_number": 59, "onset_of_direct_absorption_at_1_per_μm_eV": 5.0, "onset_above_band_gap_eV": 0.02, "onset_of_direct_absorption_at_10_per_μm_eV": 5.78, "direct_absorption_at_589_nm_per_μm": 0, "efficiency_of_an_ideal_solar_cell_0.5_μm_thick_by_direct_absorption_percent": 0.0}, "structure": {"cell": {"a": 9.303, "b": 4.92, "c": 8.474, "beta": 91.71}, "sites": [["Ra", "2a", 0, 0, 0], ["Co", "4c", 0.1685, 0.4391, 0.6445], ["H", "4c", 0.0587, 0.0538, 0.435], ["P", "4c", 0.1538, 0.507, 0.2659], ["O", "2b", 0, 0.1696, 0.5], ["O", "4c", 0.0061, 0.5503, 0.7843], ["O", "4c", 0.1827, 0.2009, 0.2598], ["O", "4c", 0.1824, 0.6331, 0.433], ["O", "4c", 0.2486, 0.1698, 0.8419]], "relaxed_in": "r²SCAN+U (U = 2.3 eV on Co)", "starting_structure": "a guess, made by putting other elements into another crystal's structure, with its cell estimated from like compounds, by learned potentials and a fit to DFT's volumes"}, "ground_state": {"method": "r²SCAN+U", "program": "dft", "energy_above_hull_meV_per_atom": 9, "magnetic_order": "antiferromagnetic"}, "notes_on_the_results": {"notes": ["Every transition is moved up by 1.17 eV, which makes the least direct gap 4.99 eV, as in HSE06. The band gap in HSE06 is 4.97 eV, and without phonons nothing is absorbed between the two.", "The transition across r²SCAN+U's least direct gap is weak: its Kane energy 2|p|²/m is 0.03 eV, as a mean over polarisations. No transition at that point up to 3.0 eV higher has a mean Kane energy of 1 eV.", "Some polarisation reaches 1 per μm at 4.99 eV, but from 5.23 to 5.47 eV none does, and only at 5.55 eV do they all. The first polarisation lies at 40° from c and the last at 34° from a, 17° apart. In between, the strongest absorption falls back to 0.04 per μm, at 5.42 eV.", "Up to 12 eV, the mean ε₂, smoothed by 0.1 eV, has a peak of 0.71 at 6.3 eV.", "A weaker band lies below the main absorption, and the onset at 1 per μm may be either's."]}, "run_times": {"this_property": ["HSE06 single point with band energies (32 atoms, 15 k-points, bands at 3 k-points, spin-polarised): 49 s on 32 vCPUs (Intel Xeon).", "r²SCAN+U single point with independent-particle optics, 2 runs (32 atoms, 120 k-points, spin-polarised): 2.0 min (1 k-point for the optics, 83 empty bands) and 23 min (118 empty bands, k·p interpolation between the k-points) on 16 vCPUs (AMD EPYC).", "Together these used 7.2 vCPU-hours."]}}